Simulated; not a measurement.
{"formula": "Ge2WF8", "space_group": "P-1", "property": "phonon spectrum", "method": {"name": "harmonic phonons by finite displacements in r²SCAN+U+rVV10", "program": "The DFT code for the forces and phonopy 4.13 for the interpolation, with our own scripts for the force constants and sums", "known_error": "In our tests of r²SCAN on magnetic insulators, mostly with a U, the highest optical frequency at Γ, without any longitudinal shift, was typically 1% from the measured one and at worst 35% (17 crystals), and the entropy, which lacks the spins' part, up to 22% too low (4)."}, "notes": ["The force constants are from frozen waves at 8 distinct wavevectors, on a superlattice that is at least 9 Å across.", "The LO–TO splitting is from Born charges and ε∞ found by perturbation theory with PBEsol+U, on the crystal as relaxed in PBEsol+U, with a U of 6.2 eV on W, so the longitudinal modes and the highest frequency are less sure than the rest.", "The optical frequencies at Γ are without the shift of the longitudinal modes.", "The sums over the modes are given whether or not the crystal survives to each temperature, and leave out anharmonicity, thermal expansion and the spins' part.", "An instability between the calculated wavevectors could be missed, as could a weak one to a uniform strain.", "The Debye temperature is that of a Debye spectrum with the same mean frequency, and can lie far from the usual one, which rests on the sound waves.", "The dispersion's lines are in the reciprocal axes of the conventional cell, and run from Γ up to the wave that doubles the primitive cell. A point with * is interpolated, which is least sure for the lowest branches, and can make a real mode imaginary. At ζ = 0 the longitudinal modes have their shift for that direction. On a superlattice under 10 Å across, a low mode with * can be off by half or more, as one was in our test of HfVGe. Here the interpolation may well make the lowest modes too soft.", "A negative frequency is an imaginary one.", "Wavevectors q are in the reciprocal axes of the conventional cell.", "The values leave out spin–orbit coupling.", "The remaining notes are on the crystal's structure and ground state.", "The magnetic orders were compared without spin–orbit coupling, which is strong on W, and can change which is lowest.", "r²SCAN+U+rVV10 can choose the wrong magnetic order, or give one to a crystal that really has none.", "With a U, an order of the d orbitals can distort a crystal far more than it really does."], "caution": "Some of these results are doubtful; see the notes after them.", "values": {"has_imaginary_modes": false, "highest_frequency_cm-1": 645, "optical_frequencies_at_gamma_cm-1": [25, 60, 70, 75, 113, 119, 133, 151, 151, 169, 171, 178, 190, 195, 215, 235, 257, 267, 270, 296, 330, 334, 417, 452, 458, 485, 503, 531, 569, 636], "highest_longitudinal_frequency_at_gamma_cm-1": 640, "frequencies_at_zone_boundary_cm-1": {"q = (1/2, 1/2, 0)": [18, 31, 49, 71, 77, 85, 95, 104, 125, 126, 134, 140, 170, 177, 181, 197, 205, 222, 240, 255, 265, 271, 304, 311, 348, 430, 468, 482, 505, 506, 537, 588, 640], "q = (0, 1/2, 0)": [22, 52, 60, 63, 67, 90, 91, 97, 117, 121, 132, 144, 167, 176, 187, 202, 216, 217, 231, 260, 264, 283, 300, 326, 350, 427, 441, 464, 505, 526, 559, 579, 633], "q = (0, 0, 1/2)": [27, 34, 48, 65, 82, 86, 90, 103, 113, 122, 148, 164, 164, 172, 182, 195, 203, 238, 250, 254, 262, 278, 300, 337, 347, 435, 455, 470, 481, 508, 549, 622, 636], "q = (1/2, 0, 0)": [29, 47, 56, 56, 66, 82, 83, 105, 122, 125, 136, 145, 165, 174, 181, 193, 208, 226, 227, 257, 261, 272, 300, 318, 335, 424, 462, 478, 491, 521, 540, 605, 641], "q = (1/2, 0, 1/2)": [30, 44, 52, 59, 74, 78, 81, 117, 123, 125, 140, 146, 151, 168, 180, 193, 215, 229, 232, 264, 267, 276, 300, 311, 338, 430, 472, 486, 498, 518, 535, 583, 643], "q = (0, 1/2, 1/2)": [32, 35, 50, 53, 59, 72, 91, 109, 137, 144, 146, 150, 161, 173, 185, 195, 202, 212, 233, 265, 266, 286, 301, 317, 355, 413, 455, 457, 504, 536, 540, 586, 633], "q = (1/2, 1/2, 1/2)": [40, 42, 59, 63, 75, 75, 85, 100, 117, 133, 145, 146, 150, 170, 184, 190, 204, 212, 230, 258, 261, 285, 300, 320, 347, 418, 470, 474, 510, 520, 535, 586, 639]}, "dispersion_cm-1": {"(ζ, 0, 0)": {"ζ = 0": [0, 0, 0, 37, 60, 70, 75, 113, 119, 134, 151, 151, 170, 171, 179, 190, 195, 215, 238, 257, 268, 270, 296, 330, 339, 421, 452, 483, 485, 512, 531, 625, 636], "ζ = 1/4*": [-6, 19, 35, 38, 62, 79, 82, 111, 121, 131, 138, 154, 162, 177, 181, 187, 200, 222, 233, 256, 266, 272, 298, 322, 340, 422, 458, 479, 488, 516, 536, 613, 641], "ζ = 1/2": [29, 47, 56, 56, 66, 82, 83, 105, 122, 125, 136, 145, 165, 174, 181, 193, 208, 226, 227, 257, 261, 272, 300, 318, 335, 424, 462, 478, 491, 521, 540, 605, 641]}, "(0, ζ, 0)": {"ζ = 0": [0, 0, 0, 53, 60, 75, 90, 113, 119, 137, 151, 160, 169, 171, 187, 190, 198, 215, 245, 267, 270, 270, 296, 330, 341, 430, 452, 485, 503, 530, 531, 603, 636], "ζ = 1/4*": [-7, 34, 52, 54, 69, 73, 85, 109, 120, 129, 141, 150, 169, 172, 188, 196, 207, 222, 234, 262, 267, 280, 298, 318, 353, 428, 447, 472, 509, 525, 544, 593, 635], "ζ = 1/2": [22, 52, 60, 63, 67, 90, 91, 97, 117, 121, 132, 144, 167, 176, 187, 202, 216, 217, 231, 260, 264, 283, 300, 326, 350, 427, 441, 464, 505, 526, 559, 579, 633]}, "(0, 0, ζ)": {"ζ = 0": [0, 0, 0, 51, 60, 75, 106, 113, 119, 140, 151, 157, 169, 171, 184, 190, 215, 223, 241, 265, 270, 274, 296, 330, 354, 451, 452, 462, 485, 526, 531, 630, 636], "ζ = 1/4*": [11, 31, 36, 45, 69, 78, 106, 109, 122, 126, 149, 161, 164, 172, 183, 193, 210, 232, 240, 263, 266, 276, 298, 333, 351, 440, 457, 464, 484, 514, 543, 626, 636], "ζ = 1/2": [27, 34, 48, 65, 82, 86, 90, 103, 113, 122, 148, 164, 164, 172, 182, 195, 203, 238, 250, 254, 262, 278, 300, 337, 347, 435, 455, 470, 481, 508, 549, 622, 636]}}, "density_of_states": {"bin_width_cm-1": 40, "percent_of_modes": [5, 12, 9, 12, 11, 9, 8, 6, 4, 0, 3, 5, 5, 5, 2, 2, 1]}, "mean_frequency_cm-1": 253, "mean_frequency_by_element_cm-1": {"Ge": 152, "W": 166, "F": 289}, "debye_temperature_of_the_mean_frequency_K": 485, "widest_gap_cm-1": 53, "branch_groups": [{"branches": 25, "range_cm-1": [0, 360], "kinetic_energy_percent": {"F": 68, "Ge": 22, "W": 10}}, {"branches": 8, "range_cm-1": [413, 645], "kinetic_energy_percent": {"F": 89}}], "zero_point_energy_meV_per_atom": 47.0, "vibrational_free_energy_meV_per_atom": {"50 K": 46, "100 K": 42, "200 K": 25, "298 K": -1, "600 K": -121, "1000 K": -337}, "vibrational_entropy_J_per_K_mol_atoms": {"50 K": 4.6, "100 K": 10.8, "200 K": 21.5, "298 K": 29.5, "600 K": 45.4, "1000 K": 57.8}, "isochoric_heat_capacity_J_per_K_mol_atoms": {"50 K": 6.2, "100 K": 12.1, "200 K": 18.5, "298 K": 21.3, "600 K": 23.9, "1000 K": 24.5}, "isochoric_specific_heat_at_298_K_J_per_g_K": 0.488, "mean_on_site_force_constant_N_per_m": {"Ge": 172, "W": 596, "F": 126}, "rms_displacement_along_one_axis_at_298_K_Å": null, "rms_displacement_along_one_axis_at_0_K_Å": null, "rms_displacement_by_axis_at_298_K_Å": null}, "structure": {"cell": {"a": 4.687, "b": 5.586, "c": 7.011, "alpha": 107.67, "beta": 103.78, "gamma": 100.91}, "sites": [["Ge", "2i", 0.1662, 0.6741, 0.3876], ["W", "1a", 0, 0, 0], ["F", "2i", 0.0533, 0.634, 0.8652], ["F", "2i", 0.1185, 0.1458, 0.7975], ["F", "2i", 0.1784, 0.3698, 0.522], ["F", "2i", 0.413, 0.1309, 0.1877]], "relaxed_in": "r²SCAN+U+rVV10 (U = 3 eV on W)", "starting_structure": "a calculated one from the Alexandria database"}, "ground_state": {"method": "r²SCAN+U+rVV10", "program": "dft", "energy_above_hull_meV_per_atom": 37, "magnetic_order": "antiferromagnetic", "kind_of_order_is_decided_in_this_method": false}, "notes_on_the_results": {"notes": ["No mode is imaginary at the wavevectors that were calculated. Between them the interpolation dips to 26i cm⁻¹ in a few modes, which is probably its own error. Calculated directly at q = (1/5, 0, −1/5), where it gave 19i, the lowest mode is 22 cm⁻¹. The interpolation dips at q = (1/6, −1/3, 0), q = (1/4, 1/4, 1/8), q = (0, 1/8, 1/4), q = (1/8, 1/4, −1/2) and q = (1/3, −1/2, 1/3) too, where there is no direct result.", "The zone's boundary is listed only where a wave doubles the cell. The softest mode there has 79% of its kinetic energy on Ge and 14% on W. Ge moves furthest.", "The displacements are unsettled and may be far off, and the sums at 50 to 200 K are less sure than the rest, since they rest on the longest waves, which the interpolation makes too soft.", "The forces are those of its calculated antiferromagnetic order at 0 K.", "Its d or f orbitals are ordered, and how its modes split depends on which of their states the search found.", "The remaining notes are on the crystal's structure and ground state.", "The crystal's relaxation began in space group C2/m with 11 atoms in the primitive cell, and didn't keep that symmetry.", "The magnetic order is undecided, since the lowest states are too close to rank with confidence.", "The gap depends on the order: in r²SCAN+U+rVV10 and on the same k-points, another state, with a net moment of 2.0 μB per formula unit, has a gap that is 0.14 eV narrower.", "The gap in r²SCAN+U+rVV10 may be too narrow, but a U on Mo or W can also open a gap in a crystal that is really a metal."]}, "run_times": {"this_property": ["r²SCAN+U+rVV10 single point, 181 runs (spin-polarised): from 18 s (22 atoms, 96 k-points) to 2.9 min (110 atoms, 18 k-points) on 16 vCPUs, summing to 3.1 h.", "PBEsol+U single point, 2 runs (22 atoms, 36 k-points, spin-polarised): 8 to 9 s each on 16 vCPUs (AMD EPYC).", "PBEsol+U single point, 2 runs (22 atoms, 3×3×3 k-mesh, spin-polarised, light settings): 12 to 16 s each on 4 vCPUs (AMD EPYC).", "PBEsol+U search for the lowest filling of the orbitals, 2 runs (22 atoms, 8 k-points, spin-polarised, light settings): 11 to 66 s each on 4 vCPUs (AMD EPYC).", "PBEsol+U relaxation, 3 runs (22 atoms, spin-polarised): from 7 s (36 k-points, 2 steps) to 51 s (36 k-points, 18 steps) on 16 vCPUs (AMD EPYC), summing to 82 s.", "PBEsol+U single point with band energies, 3 runs (22 atoms, 120 k-points, spin-polarised): from 14 s (bands at 15 k-points) to 38 s (bands at 126 k-points) on 16 vCPUs (AMD EPYC), summing to 77 s.", "PBEsol+U DFPT permittivity and Born charges with their ground state (22 atoms, 36 k-points, further k-points of its own for the field's response, spin-polarised): 57 s on 16 vCPUs (AMD EPYC).", "phonopy, phonon spectrum and thermal properties from given force constants (11 atoms): 6 s on 4 vCPUs (AMD EPYC).", "phonopy, phonon density of states from given force constants (11 atoms): 4 s on 4 vCPUs (AMD EPYC).", "phonopy, phonon dispersion from given force constants (11 atoms): 2 s on 4 vCPUs (AMD EPYC).", "Together these used 50 vCPU-hours."]}}